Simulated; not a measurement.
{"formula": "BaYCuS3", "space_group": "Cmcm", "property": "band gap", "method": {"name": "HSE06, without phonons or spin–orbit coupling, but for the values that name the coupling", "program": "dft", "known_error": "In our tests on 80 compounds of Cu or Ag, HSE06 missed the measured gap by 0.35 eV on average, and was usually too narrow."}, "notes": ["Coordinates of k are in the reciprocal axes of the conventional cell."], "values": {"band_gap_eV": 2.11, "gap_type": "indirect", "valence_top_at": "Γ", "conduction_bottom_at": "zone-boundary point k = (0, 1, 0)", "least_direct_gap_eV": 2.37, "least_direct_gap_at": "zone-boundary point k = (0, 1, 0)", "band_gap_with_spin_orbit_eV": 2.11}, "structure": {"cell": {"a": 4.012, "b": 13.525, "c": 10.241}, "sites": [["Ba", "4c", 0, 0.256, 0.25], ["Y", "4a", 0, 0, 0], ["Cu", "4c", 0, 0.5321, 0.25], ["S", "4c", 0, 0.9346, 0.25], ["S", "8f", 0, 0.3687, 0.5644]], "relaxed_in": "r²SCAN", "starting_structure": "a calculated one from the Open Quantum Materials Database"}, "ground_state": {"method": "r²SCAN", "program": "dft", "energy_above_hull_meV_per_atom": 0, "band_gap_eV": 1.41, "magnetic_order": "none"}, "notes_on_the_results": {"notes": ["Spin–orbit coupling doesn't change the gap in r²SCAN on this structure, and so is taken not to change HSE06's.", "The remaining notes are on the crystal's structure and ground state.", "The crystal's relaxation began in space group Pnma with 24 atoms in the primitive cell, and ended within 0.03 Å of the higher symmetry of space group Cmcm."]}, "run_times": {"this_property": ["HSE06 single point with band energies (12 atoms, 81 k-points, bands at 5 k-points): 26 s on 16 vCPUs (AMD EPYC).", "r²SCAN+SOC single point with band energies (12 atoms, 48 k-points, with a search for the band edges over many further k-points): 13 s on 16 vCPUs (AMD EPYC).", "Together these used 10 vCPU-minutes.", "Of these, the runs added for a study of the band edges with spin–orbit coupling (methods run: r²SCAN+SOC) used 3.5 vCPU-minutes.", "A calculation may also rest on runs that weren't added for it."]}}